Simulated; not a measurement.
{"formula": "AgAu2Zn", "space_group": "Imm2", "property": "plasma frequency and Fermi velocity", "method": {"name": "r²SCAN", "program": "The DFT code and BoltzTraP2 26.3.1", "known_error": "In our tests on 28 metals, its plasma frequencies missed the measured ones by 13% in the median and were mostly too high, most of all in the magnets Fe and FeSn, at 1.7 and 2.6 times the measured."}, "notes": ["BoltzTraP2 interpolated the bands from 485 irreducible k-points. The sums over the Fermi surface are at 300 K, without spin–orbit coupling. The plasma frequency is Drude's, unscreened. All electrons are taken to have one mean free path λ, which isn't calculated. Correlations that make electrons heavier are left out."], "structure": {"cell": {"a": 3.831, "b": 4.154, "c": 8.35}, "sites": [["Ag", "2a", 0, 0, 0], ["Au", "2a", 0, 0, 0.48], ["Au", "2b", 0, 0.5, 0.2392], ["Zn", "2b", 0, 0.5, 0.7441]], "relaxed_in": "r²SCAN", "starting_structure": "a calculated one from the Alexandria database"}, "values": {"plasma_frequency_eV": 8.35, "rms_fermi_velocity_1e5_m_per_s": 12.7, "resistivity_times_mean_free_path_1e-16_ohm_m2": 9.14, "lowest_plasma_frequency_eV": 7.75, "highest_plasma_frequency_eV": 9.08, "resistivity_times_mean_free_path_along_best_axis_1e-16_ohm_m2": 7.79, "resistivity_times_mean_free_path_along_worst_axis_1e-16_ohm_m2": 10.6}, "ground_state": {"method": "r²SCAN", "program": "dft", "energy_above_hull_meV_per_atom": 35, "magnetic_order": "none"}, "notes_on_the_results": {"notes": ["The plasma frequency is 9.08 eV along c, 8.15 along b and 7.75 along a, with a root mean square of 8.35. On their own k-mesh, these sums have 0.27 states per eV and atom at the Fermi level.", "The resistivity times λ is 7.79 × 10⁻¹⁶ Ω m² along c, 9.44 along b and 10.6 along a, with a harmonic mean of 9.14.", "The remaining notes are on the crystal's structure and ground state.", "The crystal lies 35 meV per atom above another structure of this formula, one built by analogy with a form of CuAgAu₂, in space group P4/mmm."]}, "run_times": {"this_property": ["r²SCAN single point with band energies, 3 runs (4 atoms, 640 k-points): from 22 s (bands at 171 k-points) to 39 s (bands at 485 k-points) on 4 vCPUs (Intel Xeon), summing to 96 s.", "BoltzTraP2, band interpolation and Boltzmann transport, 2 runs (4 atoms, 3 bands): 6 s (171 irreducible k-points) and 7 s (485 irreducible k-points) on 4 vCPUs (AMD EPYC).", "Together these used 7.3 vCPU-minutes."]}}